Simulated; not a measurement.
{"formula": "YAg4In", "space_group": "F-43m", "property": "electric field gradients and quadrupole couplings", "method": {"name": "r²SCAN", "program": "dft", "known_error": "In our tests on 74 crystals, 83 quadrupole couplings of various elements lay typically 10% from the measured ones, and within 25% four times in five, though small ones can be far off."}, "notes": ["The gradients are for atoms at rest. Vzz is the tensor's principal value of largest size.", "Spin–orbit coupling is left out, which can move the gradients at and beside In. In our tests it moved some heavy elements' by next to nothing, and Bi's in Bi₂Se₃ by over half."], "structure": {"cell": {"a": 7.831}, "sites": [["Y", "4a", 0, 0, 0], ["Ag", "16e", 0.625, 0.625, 0.625], ["In", "4c", 0.25, 0.25, 0.25]], "relaxed_in": "r²SCAN", "starting_structure": "a calculated one from the Alexandria database"}, "values": {"sites": {"Y": {"Vzz_1e21_V_per_m2": 0.0}, "Ag": {"Vzz_1e21_V_per_m2": -9.74, "asymmetry": 0.0, "Vzz_axis": "along ⟨111⟩"}, "In": {"Vzz_1e21_V_per_m2": 0.0}}}, "ground_state": {"method": "r²SCAN", "program": "dft", "energy_above_hull_meV_per_atom": 20, "magnetic_order": "none"}, "notes_on_the_results": {"notes": ["Among the atoms of Ag, Vzz lies along 4 different directions.", "By Löwdin's projections, Ag's d orbitals hold 9.81 electrons, and dxy + dx²−y² − (dxz + dyz)/2 − dz² is −0.02, with z along the axis of Vzz. These counts move charge from anions to cations, so they compare only between sites with like neighbours, and to about 0.03 electron. A positive imbalance makes Vzz more positive, but uneven p orbitals, which aren't counted, often outweigh it."]}, "run_times": {"this_property": ["r²SCAN single point with electric field gradients, 2 runs (6 atoms): 15 s (12×12×12 k-mesh) and 19 s (15×15×15 k-mesh) on 4 vCPUs (AMD EPYC).", "r²SCAN single point (6 atoms, 9×9×9 k-mesh): 7 s on 4 vCPUs (AMD EPYC).", "Together these used 2.7 vCPU-minutes."]}}